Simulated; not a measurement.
{"material": "amorphous Al₂Ti₂O₇ on monolayer WS₂", "family": "amorphous insulators on monolayer channels", "design": {"channel": "WS2", "host": "Ti", "guest": "Al", "share": 0.5, "nitrogen": 0}, "what": "one cell of amorphous Al₂Ti₂O₇", "formula": "Al20Ti20O70", "method": "Quenched from the melt with the learned potential PET-MAD, which also gave the vibrations, and relaxed with its cell in r²SCAN (our DFT code). The gap with vibrations is from one snapshot, so its difference from the gap at rest is noisy. A gap is at Γ. It passes over one filled level for every 20 anions, and up to as many empty ones that are spread over fewer than ten atoms. The optical permittivity is from r²SCAN in VASP.", "check_against_measurements": {"summary": "This method failed its check, against 20 barriers for holes by photoemission on MoS₂ and WS₂ of one or more layers. A change of insulator was 1.31 eV off (root mean square), where 0.5 was allowed and predicting no change gives 1.28. The values were 1.0 eV off, and the worst, one each of TiO₂ and ZnO, 2.5 eV. Three changes of channel on silica were 0.95 eV off, against 0.57. Six conduction edges by internal photoemission were from 0.4 eV too low to 1.4 eV too high. These figures are from before hydrogen was tethered to the anions in the melt. The channel's gap, which the barrier for electrons subtracts, is unchecked, as are the density, the permittivity and the bonds.", "properties": {}}, "caveats": ["By our own rule, a cell is partly crystallised if its cations' strongest Bragg peak is over half a perfect crystal's. Glassy ones have 0.15 to 0.4 of it, and some lie between.", "The hybrid's gaps of these glasses can miss those of real films by about 2 eV either way. Silica's is 9.9 eV against a measured 8.9 (Afanas'ev and Stesmans, 2000)."], "quench_ps": 13.8, "partly_crystallised": false, "density_g_cm3": 3.181, "optical_permittivity_zz": 3.76, "gap_ev": {"r2scan": 3.248, "hse06": 4.523, "dielectric_dependent_pbe0": 5.457, "dielectric_dependent_pbe0_with_vibrations": 5.727}, "cations": {"Al": {"anions_around": 4.55, "median_bond_angstrom": 1.8}, "Ti": {"anions_around": 5.2, "median_bond_angstrom": 1.92}}, "largest_force_left_ev_angstrom": 0.026, "structure_from_learned_potential": {"lattice_angstrom": [[11.11, 0.0, 0.0], [0.0, 11.11, 0.0], [0.0, 0.0, 11.11]], "sites_fractional": [["O", 0.4072, 0.7525, 0.2342], ["Al", 0.1767, 0.3619, 0.4348], ["O", 0.8231, 0.0967, 0.0915], ["O", 0.5813, 0.1277, 0.009], ["Al", 0.7366, 0.7182, 0.7237], ["O", 0.3055, 0.8956, 0.7774], ["Al", 0.388, 0.5622, 0.6734], ["O", 0.6522, 0.7103, 0.5898], ["O", 0.6335, 0.9138, 0.0291], ["Ti", 0.0808, 0.9786, 0.2652], ["O", 0.0589, 0.4287, 0.6596], ["Ti", 0.1709, 0.9528, 0.8544], ["O", 0.4855, 0.1238, 0.4678], ["Ti", 0.7341, 0.0471, 0.9667], ["O", 0.4987, 0.9931, 0.2401], ["O", 0.002, 0.65, 0.0876], ["O", 0.416, 0.4379, 0.0341], ["Ti", 0.9025, 0.9433, 0.728], ["Al", 0.5208, 0.1372, 0.3124], ["O", 0.8269, 0.7606, 0.3992], ["O", 0.0911, 0.0034, 0.4264], ["Al", 0.1379, 0.2669, 0.1764], ["Al", 0.5008, 0.749, 0.5324], ["O", 0.2472, 0.3615, 0.8518], ["Ti", 0.4793, 0.8553, 0.7945], ["O", 0.6799, 0.179, 0.3222], ["O", 0.9468, 0.5902, 0.5501], ["O", 0.3088, 0.2774, 0.51], ["Al", 0.7283, 0.8352, 0.4987], ["Ti", 0.4275, 0.6142, 0.9914], ["O", 0.4506, 0.5883, 0.5009], ["O", 0.8318, 0.8231, 0.6463], ["Ti", 0.8745, 0.7369, 0.1969], ["O", 0.5824, 0.806, 0.402], ["O", 0.3475, 0.8071, 0.4452], ["Ti", 0.9626, 0.1236, 0.4888], ["O", 0.1594, 0.1093, 0.8858], ["Ti", 0.1146, 0.5911, 0.5771], ["O", 0.8525, 0.2546, 0.4985], ["Ti", 0.3058, 0.6238, 0.3382], ["O", 0.7821, 0.4654, 0.464], ["Al", 0.7517, 0.3336, 0.8429], ["Ti", 0.4354, 0.3844, 0.8695], ["O", 0.4069, 0.2125, 0.8733], ["O", 0.2284, 0.5644, 0.708], ["O", 0.3612, 0.9696, 0.0429], ["O", 0.8379, 0.3255, 0.2663], ["Ti", 0.1228, 0.5563, 0.0804], ["Ti", 0.2848, 0.829, 0.0675], ["O", 0.2315, 0.3285, 0.2878], ["O", 0.0245, 0.4127, 0.4107], ["O", 0.5419, 0.9967, 0.8224], ["O", 0.5449, 0.1742, 0.6739], ["Al", 0.8426, 0.6087, 0.428], ["O", 0.5917, 0.3427, 0.8554], ["O", 0.8171, 0.3774, 0.7053], ["O", 0.8079, 0.695, 0.0243], ["O", 0.1846, 0.6035, 0.2463], ["O", 0.7181, 0.792, 0.1964], ["O", 0.1512, 0.8586, 0.9876], ["O", 0.9706, 0.8647, 0.2118], ["O", 0.7023, 0.986, 0.5351], ["O", 0.2199, 0.5255, 0.4663], ["Al", 0.2585, 0.2209, 0.9249], ["O", 0.4003, 0.4949, 0.2845], ["O", 0.4068, 0.7218, 0.6694], ["Al", 0.6656, 0.7611, 0.9984], ["Ti", 0.2406, 0.1112, 0.4708], ["Al", 0.9539, 0.4348, 0.2732], ["O", 0.2574, 0.2656, 0.0762], ["O", 0.2191, 0.8791, 0.2224], ["O", 0.6284, 0.5798, 0.3157], ["O", 0.064, 0.1305, 0.1967], ["O", 0.7339, 0.1726, 0.8503], ["O", 0.5654, 0.6584, 0.0741], ["Al", 0.1441, 0.4582, 0.7915], ["Ti", 0.4668, 0.2807, 0.5667], ["Al", 0.5224, 0.4952, 0.3933], ["Ti", 0.9063, 0.4076, 0.5787], ["O", 0.8962, 0.5823, 0.2777], ["O", 0.1554, 0.7496, 0.5775], ["O", 0.4398, 0.5555, 0.8357], ["O", 0.2667, 0.6395, 0.0396], ["O", 0.3, 0.0523, 0.337], ["O", 0.064, 0.519, 0.9148], ["O", 0.8399, 0.6231, 0.7946], ["O", 0.471, 0.2561, 0.2305], ["O", 0.1017, 0.2177, 0.484], ["Al", 0.3647, 0.9039, 0.3059], ["Al", 0.7343, 0.3196, 0.4045], ["Al", 0.5648, 0.0394, 0.5799], ["Ti", 0.823, 0.1579, 0.2401], ["O", 0.9403, 0.0744, 0.6381], ["O", 0.8928, 0.0609, 0.346], ["O", 0.0527, 0.8952, 0.763], ["O", 0.6308, 0.7599, 0.8364], ["O", 0.4334, 0.4044, 0.6742], ["O", 0.575, 0.3573, 0.4549], ["Al", 0.5585, 0.1643, 0.8443], ["Al", 0.5101, 0.0054, 0.0793], ["O", 0.4144, 0.7756, 0.9407], ["O", 0.4857, 0.9038, 0.6151], ["Al", 0.3655, 0.3529, 0.18], ["Ti", 0.5844, 0.7225, 0.2554], ["Ti", 0.2859, 0.8471, 0.6065], ["Ti", 0.8925, 0.5729, 0.9353], ["O", 0.8266, 0.9475, 0.8716], ["O", 0.0522, 0.4047, 0.149], ["O", 0.2601, 0.0099, 0.5914], ["O", 0.8201, 0.43, 0.9493]]}, "structure_after_r2scan": {"lattice_angstrom": [[11.265, -0.31, 0.023], [-0.31, 10.964, -0.16], [0.023, -0.16, 11.071]], "sites_fractional": [["O", 0.4172, 0.7356, 0.2382], ["Al", 0.1724, 0.3598, 0.4329], ["O", 0.8257, 0.1139, 0.083], ["O", 0.5793, 0.1343, 0.0101], ["Al", 0.7369, 0.7254, 0.7285], ["O", 0.3094, 0.8921, 0.7795], ["Al", 0.3911, 0.5592, 0.6729], ["O", 0.6475, 0.7193, 0.5977], ["O", 0.6334, 0.9222, 0.0363], ["Ti", 0.1066, 0.9706, 0.2654], ["O", 0.0565, 0.4275, 0.6602], ["Ti", 0.1711, 0.9495, 0.8463], ["O", 0.4819, 0.1187, 0.4662], ["Ti", 0.7298, 0.0568, 0.9627], ["O", 0.4878, 0.9893, 0.2378], ["O", 0.0045, 0.6431, 0.0894], ["O", 0.4164, 0.4409, 0.0353], ["Ti", 0.9067, 0.952, 0.732], ["Al", 0.5118, 0.1376, 0.3111], ["O", 0.8265, 0.7624, 0.4042], ["O", 0.0743, 0.0048, 0.4266], ["Al", 0.1347, 0.2616, 0.1723], ["Al", 0.5023, 0.7482, 0.5336], ["O", 0.2473, 0.3604, 0.8486], ["Ti", 0.4854, 0.847, 0.7996], ["O", 0.667, 0.1822, 0.3239], ["O", 0.9576, 0.5951, 0.5539], ["O", 0.3063, 0.2695, 0.507], ["Al", 0.7288, 0.8385, 0.5023], ["Ti", 0.4291, 0.6136, 0.9977], ["O", 0.454, 0.583, 0.5051], ["O", 0.8311, 0.8315, 0.6458], ["Ti", 0.8798, 0.7342, 0.1973], ["O", 0.5868, 0.8039, 0.4041], ["O", 0.3501, 0.796, 0.4426], ["Ti", 0.9504, 0.1275, 0.4864], ["O", 0.1545, 0.1067, 0.8805], ["Ti", 0.1227, 0.5878, 0.5793], ["O", 0.8447, 0.2594, 0.5013], ["Ti", 0.3109, 0.618, 0.3357], ["O", 0.7839, 0.4723, 0.4692], ["Al", 0.7479, 0.3427, 0.8445], ["Ti", 0.4371, 0.3862, 0.8654], ["O", 0.404, 0.2119, 0.8714], ["O", 0.2347, 0.5596, 0.7078], ["O", 0.3564, 0.9767, 0.0342], ["O", 0.8313, 0.3298, 0.2692], ["Ti", 0.1221, 0.5506, 0.0767], ["Ti", 0.2796, 0.8288, 0.0505], ["O", 0.2268, 0.3216, 0.2878], ["O", 0.0257, 0.4133, 0.4089], ["O", 0.5454, 0.9971, 0.8245], ["O", 0.5424, 0.1758, 0.6733], ["Al", 0.8562, 0.6145, 0.4338], ["O", 0.5907, 0.349, 0.8574], ["O", 0.8136, 0.3874, 0.7084], ["O", 0.8192, 0.7065, 0.0239], ["O", 0.1908, 0.5901, 0.2415], ["O", 0.7259, 0.7929, 0.1946], ["O", 0.1451, 0.8541, 0.9773], ["O", 0.9835, 0.86, 0.2176], ["O", 0.7027, 0.9921, 0.5348], ["O", 0.2255, 0.5218, 0.4675], ["Al", 0.2569, 0.2209, 0.921], ["O", 0.4005, 0.4855, 0.2869], ["O", 0.4129, 0.7211, 0.6739], ["Al", 0.6773, 0.7705, 0.0084], ["Ti", 0.2224, 0.1044, 0.4749], ["Al", 0.9566, 0.435, 0.2727], ["O", 0.2532, 0.2696, 0.0721], ["O", 0.2304, 0.856, 0.2122], ["O", 0.6277, 0.574, 0.3117], ["O", 0.0841, 0.1111, 0.1927], ["O", 0.7284, 0.1805, 0.8474], ["O", 0.571, 0.6618, 0.0721], ["Al", 0.146, 0.4541, 0.7909], ["Ti", 0.4622, 0.2745, 0.5657], ["Al", 0.5211, 0.4912, 0.3937], ["Ti", 0.9038, 0.413, 0.5819], ["O", 0.9042, 0.5838, 0.2823], ["O", 0.1682, 0.748, 0.584], ["O", 0.4418, 0.5588, 0.8389], ["O", 0.265, 0.6392, 0.0316], ["O", 0.2812, 0.0285, 0.3433], ["O", 0.0631, 0.517, 0.9105], ["O", 0.8395, 0.6331, 0.7945], ["O", 0.4586, 0.2482, 0.2273], ["O", 0.0946, 0.2197, 0.4879], ["Al", 0.3662, 0.889, 0.304], ["Al", 0.7303, 0.3242, 0.4084], ["Al", 0.5666, 0.0423, 0.5757], ["Ti", 0.805, 0.1621, 0.2373], ["O", 0.938, 0.0834, 0.6401], ["O", 0.8815, 0.0755, 0.3385], ["O", 0.0503, 0.8924, 0.7557], ["O", 0.6355, 0.7645, 0.8447], ["O", 0.4336, 0.4016, 0.6769], ["O", 0.5723, 0.3571, 0.4573], ["Al", 0.5551, 0.1671, 0.8454], ["Al", 0.5054, 0.0071, 0.0755], ["O", 0.4203, 0.7794, 0.9445], ["O", 0.4809, 0.9075, 0.6111], ["Al", 0.3619, 0.3496, 0.1806], ["Ti", 0.5915, 0.7179, 0.2563], ["Ti", 0.2979, 0.8534, 0.6095], ["Ti", 0.8975, 0.5824, 0.9318], ["O", 0.8245, 0.9551, 0.8728], ["O", 0.049, 0.3945, 0.1468], ["O", 0.2529, 0.0116, 0.5975], ["O", 0.8188, 0.4405, 0.9538]]}, "run_times": ["r²SCAN and HSE06 on the channel in our DFT code, 2 runs (3 to 12 atoms): 22 to 28 s each on 16 vCPUs (AMD EPYC, Intel Xeon).", "melt, quench and vibrations of the glass with PET-MAD, 6 runs (110 atoms): 818 to 1,363 s each on 4 vCPUs (Intel Xeon).", "r²SCAN relaxation of the glass in our DFT code, 6 runs (110 atoms): 114 to 442 s each on 16 vCPUs (AMD EPYC, Intel Xeon).", "levels of the glass in our DFT code, once with HSE06 and twice with dielectric-dependent PBE0, 6 runs (110 atoms): 258 to 387 s each on 16 vCPUs (AMD EPYC, Intel Xeon).", "melt and quench of the film with PET-MAD, 16 runs (133 atoms): 1,042 to 1,941 s each on 4 vCPUs (Intel Xeon).", "relaxation of the sheet on the film with PET-MAD and D3, 16 runs (169 atoms): 486 to 918 s each on 4 vCPUs (AMD EPYC).", "r²SCAN+rVV10 relaxation of the stack in our DFT code, 16 runs (169 atoms): 56 to 456 s each on 16 vCPUs (AMD EPYC, Intel Xeon)."]}